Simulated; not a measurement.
{"formula": "Pd2Au5Al", "space_group": "Pbam", "property": "optical response and colour of a metal", "method": {"name": "r²SCAN", "program": "dft", "known_error": "In our tests on 21 metals, its reflectance near 633 nm missed the measured one by 4 percentage points in the median, but by 19 to 28 in copper, TiN and AuAl₂, and in an earlier test by 38 in VN."}, "notes": ["The spectrum is that of independent particles, without local fields or spin–orbit coupling. The free electrons' damping isn't calculated, but taken as 0.1 eV. The transitions between bands are smeared by 0.1 eV, and their lifetimes, which would smooth peaks and dips, are left out.", "A reflectance is a flat surface's at normal incidence, and the colour is that of its mirror reflection in daylight. They and ε are means over polarisations. The film is free-standing and has that mean ε, and the sunlight is AM1.5G. The sphere is far smaller than the wavelength, and a value for a range is a mean over photon energy.", "r²SCAN puts the filled d bands of Au too high, so any transitions from them begin too low, in a true metal by some tenths of an eV.", "The lowest plasmon is taken as the first energy at which ε₁ rises through zero with an ε₂ under 2, or under 5 if that zero is sharp."], "values": {"unscreened_plasma_energy_of_free_electrons_eV": 5.29, "least_unscreened_plasma_energy_over_polarisations_eV": 4.81, "polarisation_of_plasmon_and_onset": "along c", "lowest_plasmon_eV": null, "interband_onset_eV": null, "reflectance_percent": {"450 nm": 51, "550 nm": 56, "633 nm": 63, "650 nm": 65}, "permittivity_at_633_nm": {"ε1": -8.2, "ε2": 12}, "interband_ε2": {"0.5 eV": 121, "0.75 eV": 57, "1 eV": 36, "1.25 eV": 22, "1.5 eV": 15, "2 eV": 11, "3 eV": 9.3, "5 eV": 5.2}, "plasmonic_quality_−ε1/ε2_at_633_nm": 0.7, "colour_CIELAB": {"L*": 80, "a*": 2, "b*": 5, "C*": 6}, "sunlight_absorbed_by_an_opaque_piece_percent": 31, "daylight_through_a_10_nm_film_percent": 34, "width_of_hyperbolic_range_eV": 0.0, "absorption_of_a_small_sphere_in_water_um2_per_um3": {"400 to 700 nm": 23, "700 to 1350 nm": 3.8}, "mean_interband_ε2_from_800_to_2500_nm": 42}, "structure": {"cell": {"a": 5.701, "b": 11.356, "c": 4.069}, "sites": [["Pd", "4g", 0.2009, 0.3953, 0], ["Au", "2b", 0, 0, 0.5], ["Au", "4g", 0.2073, 0.1348, 0], ["Au", "4h", 0.0287, 0.7394, 0.5], ["Al", "2d", 0, 0.5, 0.5]], "relaxed_in": "r²SCAN", "starting_structure": "a calculated one from the Alexandria database"}, "ground_state": {"method": "r²SCAN", "program": "dft", "energy_above_hull_meV_per_atom": 39, "magnetic_order": "none"}, "notes_on_the_results": {"notes": ["The free electrons' plasma energy is 5.29 eV (4.8 along a, 5.1 along b and 5.9 along c). The plasmon is given for light polarised along c, where the crystal conducts best. That polarisation's ε₁ first rises through zero at 5.59 eV, but with an ε₂ of 4.6 that is too damped to count as a plasmon. With such a loss a zero counts only if its width is under a fifth of its energy, and this one's width is more than that energy. That polarisation has no plasmon up to 24 eV.", "For light polarised along c, the ε₂ of the transitions between bands is already over 1 at 0.3 eV, the lowest energy that is looked at, so no onset is given.", "At 633 nm, depending on the polarisation, it reflects 63% along a, 61% along b and 66% along c, a contrast of 5 points.", "The absorption of a small sphere of it in water has no strong, clear peak between 0.5 and 5 eV, but rises to 73 μm² per μm³ by 5 eV. The sphere's plasmon needs ε₁ near −3.5 and a small ε₂.", "From 4.87 eV to 5.58 eV, ε₁ is negative for one polarisation and positive for another. But to count as hyperbolic it has to be larger in size than ε₂ in both, and no such range is 0.05 eV wide. Within that stretch it comes nearest at 5.12 eV, where ε is 0.28 + 5.4i along a, 0.07 + 5.2i along b and −0.56 + 4.9i along c."]}, "run_times": {"this_property": ["r²SCAN single point with independent-particle optics (16 atoms, 240 k-points, 120-point k-mesh for the optics, 235 bands, k·p interpolation between the k-points): 4.2 min on 4 vCPUs (Intel Xeon)."]}}